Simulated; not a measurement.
{"formula": "HfAuIn", "space_group": "F-43m", "property": "electronic permittivity and Born charges", "method": {"name": "HSE06 perturbation theory, with the ions held, on the structure from r²SCAN", "program": "dft", "known_error": "In our tests of HSE06 on 19 crystals without moments, the electronic permittivity was typically 2% from the measured one, and at worst 35% too low."}, "notes": ["The indices and the reflectance, at normal incidence, hold well below the gap and above the vibrations, and the polarisability is by Clausius and Mossotti's relation.", "The structure's stability wasn't tested in HSE06.", "The values leave out spin–orbit coupling.", "The remaining notes are on the crystal's structure and ground state.", "In an intermetallic compound, boride, carbide or silicide of a transition metal, the gap in r²SCAN can be too wide as well as too narrow."], "caution": "Some of these results are doubtful; see the notes after them.", "values": {"electronic_permittivity": 17.9, "refractive_index": 4.24, "principal_refractive_indices": [4.235, 4.235, 4.235], "birefringence": 0.0, "reflectance_below_the_gap": 0.382, "electronic_polarisability_Å3_per_formula_unit": 13.5, "electronic_permittivity_tensor": [[17.9, 0, 0], [0, 17.9, 0], [0, 0, 17.9]], "born_charges_e": [{"site": "Hf", "mean": 2.56}, {"site": "Au", "mean": -3.27}, {"site": "In", "mean": 0.71}]}, "structure": {"cell": {"a": 6.43}, "sites": [["Hf", "4a", 0, 0, 0], ["Au", "4c", 0.25, 0.25, 0.25], ["In", "4b", 0.5, 0.5, 0.5]], "relaxed_in": "r²SCAN", "starting_structure": "a calculated one from the Alexandria database"}, "ground_state": {"method": "r²SCAN", "program": "dft", "energy_above_hull_meV_per_atom": 0, "magnetic_order": "none"}, "notes_on_the_results": {"notes": ["Where the gap without exact exchange is narrow or closed, as it is here, HSE06's electronic permittivity can be far off."]}, "run_times": {"this_property": ["HSE06 single point (3 atoms, 5×5×5 k-mesh): 9 s on 16 vCPUs (AMD EPYC).", "HSE06 DFPT permittivity and Born charges with their ground state (3 atoms, 5×5×5 k-mesh, 6×6×6 k-mesh for the field's response in a reduced basis, 10×10×10 k-mesh for the sum of the electric susceptibility, 3×3×3 k-mesh for the exact exchange in that response): 86 s on 16 vCPUs (AMD EPYC).", "Together these used 25 vCPU-minutes."]}}